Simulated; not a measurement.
{"film": "RhAl", "face": "RhAl(110)", "precursor": "RhCl3", "co_reactants": ["Al(N(CH3)2)3", "H2"], "about": "A calculated cycle of thermal atomic layer deposition (ALD), in growth on one face of the film itself, so it says nothing of nucleation on another material. Its values are calculated, and use a measurement only where they say so. The precursor and the process may never have been tried, and volatility wasn't calculated. * marks an adsorbed species, (g) a gas and (s) a solid. Formulas show which atoms are joined, and no multiple bonds.", "caveat": "In rev-vdW-DF2's tests of this slab with Cl, CO and an adatom, a finer k-mesh than the energies' moved an energy of adsorption by up to 0.04 eV (2.3%), a wider cell (where the site was the same) by 0.009 eV (0.5%), and more held layers by 0.06 eV (3.7%), where the percentages are of those energies' mean size.", "series": ["Thermal ALD on RhAl(110) with Al(N(CH3)2)3 and then H2, in which the metal's precursor changes", "Thermal ALD on RhAl(110) from RhCl3, in which the co-reactant changes", "Thermal ALD from RhCl3 and Al(N(CH3)2)3 and then H2, in which the film or its face changes"], "conditions": "RhCl3 at 10 Pa for 2 s, then Al(N(CH3)2)3 at 100 Pa for 10 s, then H2 at 100 Pa for 10 s, each followed by 5 s in vacuum. Single RhCl3 units are in equilibrium with larger molecules, which are taken to land as such units with no barrier. Single Al(N(CH3)2)3 units are in equilibrium with larger molecules, which are taken to land as such units with no barrier.", "method": {"slab": "The slab was cut from the crystal at rev-vdW-DF2's lattice (a = 2.990 Å), and is 6.4 Å thick, with its lowest 50% of atoms held and Al and Rh outermost. In rev-vdW-DF2 it had the lowest surface energy of 8 endings of 5 low-index faces that aren't polar, each in its smallest cell, at chemical potentials midway between those of the film's equilibria with its two neighbouring solids.", "dft": "Plane-wave PAW DFT in our DFT code. Each adsorbed fragment and each step was calculated alone on a slab about 11 to 14 Å wide. Learned potentials proposed poses and paths, and rev-vdW-DF2 gave the structures and the adsorbates' harmonic vibrations. r²SCAN+rVV10, optB88-vdW and RPBE are single points on those. optB88-vdW is close kin to rev-vdW-DF2, so their agreement shows little. RPBE has no dispersion, and can leave a molecule unbound on those structures, which acts as a false barrier to its landing, so its kinetics means little for bulky precursors.", "network": "The steps were listed by rule: the loss of each ligand, the scissions of small fragments, chosen transfers of H and of ligands, and the ways to volatile products. A step outside that list may be faster. A metal complex or silane that any of our cycles doses is taken only in the pose in which it lands, even where a step makes it on the face. Some have a form that is lower by 0.2 to about 2 eV, so such a step can be far too slow. A larger ligand breaks down only by the one or two routes that a rough search with the learned potential PET-MAD found easiest, and takes H in one order. That choice matters: for one Ru precursor, adding other cycles' carbon fragments cut the growth 7 to 600 times, and the precursor's own deposition thousands of times. The co-reactant by itself runs on all this cycle's steps, which depend on the precursor's ligands, so its own deposit, and whether growth counts as self-limited, can differ greatly between cycles on one face.", "rates": "Harmonic transition-state theory, on the adsorbates' own modes less a saddle's lowest, with those under 50 cm⁻¹ raised to that, and ideal gases with their full entropy. There's no tunnelling, and equivalent paths count once. Diffusion and a molecule's landing in its adsorbed state are assumed to have no barrier. An atom joins or leaves a solid, with no barrier, as a bare adatom. On a flat face a lone one usually lies well above the solid, so the last ligand may leave more easily at a real step or island. A metal atom can also do so with one of the face's O, as at a kink, and in a further run with one halogen. Either can give etching, which may or may not be real. Where DFT's layers of a compound film's own elements, or of Al or Zn, gather into islands, atoms also pass straight between those and the solids, which can speed etching as well as growth, though a step's values are a lone adatom's. Other atoms first have to leave theirs.", "simulation": "Our own mean-field rate equations, with 15 sites a nm² and nothing fitted to measurements, ran from the clean face for up to 100 cycles. Residues can go on building up for thousands, so even a growth that isn't marked as still changing may later fall, or stop. By-products never return, one with a metal, Si or B but no C or H leaves no faster than its vapour pressure in that functional allows (where it isn't also a reactant, and the calculated solids and 100 Pa of O2 can make it up; RPBE's is often many powers of ten above the others', and can give false etching), and the face keeps its structure. In a cycle, residues stay on top and block the face, and a solid that their chemical potentials favour is only noted. The precursor was also run by itself, on the steps that all its cycles on this face share, and once more with its metal's carbides, nitrides, oxides and phosphides free to grow and one atomic layer of the film within reach. Any carbon of its own can also become graphite, with no barrier, in a third such run, and in no other. In those three its own O, and its N except on a nitride, are crowded as its other fragments are. No other solid has a surface of its own, so the model can miss the growth of an oxide that ends a real window. The cycles ended sooner only where they repeated exactly, or were very slow to integrate. Any others are marked as still changing if their deposit varied by over 5% plus 0.005 atoms a nm² in the last 30, unless they swing. A swing's mean can depend on the time steps. The metal and each calculated compound of the film's two elements can grow, with no barrier to nucleation or to mixing, though a bare metal atom reaches a compound only through its pure solid, and one atomic layer of the earlier film can react in each cycle, or in the whole of a reactant's run by itself. Many windows rest on that depth. Bare foreign adatoms that are under 1e-20 a site name no solid, unless the face also holds islands of them, or bare carbon chains.", "crowding": "A fragment's binding weakens as in DFT's layers of it, or of one with the same two or more atoms other than H, and steeply beyond the densest, which a small cell can make too sharp for a large ligand. Any other, and NH3, is raised by the layer's spreading pressure times its van der Waals footprint, and if it's volatile by at most its binding. Any attraction in DFT's layers is left out, unless single atoms gather into islands. A gas with a calculated vapour pressure counts as volatile above 1e-4 Pa, a sharp switch that can itself start or stop the growth. Only this cycle's own layers lend their curves, so another cycle on this face may crowd the same fragment differently. A molecule that may lie on top of the layer takes almost no room, so one that evaporates slowly can pile up past a layer. A metal complex's saddle is raised as its reactants are, and any other by the mean of its two sides. There are no hydrogen bonds between unlike species, so NH3 and H2O are hindered too much. In 5678 of our rev-vdW-DF2 calculations of a fragment or a saddle in a layer of another, made after this rule was chosen, the mean rise was 0.52 eV, and 0.80 eV by this rule, whose mean error was 0.50 eV (77% of the rises' mean size). 40% of those layers were of O, CO, Cl or F, and 75% on pure metals. A full layer can jam, since a step's products need their whole size in it, which can give a false lack of growth. Growth can be very sensitive to those sizes: making one residue 7% smaller cut one cycle's a hundredfold, and giving fragments that differ only in H their own sizes, in place of one, moved some onsets by over 200 K, in several functionals alike. The model also assumes that H crowds only H, that bare metal atoms crowd only each other, that a co-reactant's own O, N, halogen, Si, B, Al or Zn species crowd only each other (but for O beside a halide or oxide precursor), and that all the rest crowd each other. In DFT's layers those groups do crowd each other. The assumption stands in for a real layer's defects and for reactions on top of it, so the groups' amounts can add up to more than a real face holds. One further run has a single group. Where a layer was calculated in two cells, and its lone fragment binds more strongly in the wider one than in the narrower, that gain is left out, as is any smaller repulsion."}, "checks_against_measurements": ["This model missed our pass mark against published processes (70% of each outcome right, and temperatures within 50 K, better than guessing their median and 75% in order). So did an earlier version, whose cases guided its changes. It ran at its own doses, on flat faces, and is fitted to no case, but wasn't built blind to any. Growth counted, self-limited or not, at any temperature that the paper tried, unless one foreign solid stayed favoured. The figures are rev-vdW-DF2's. Its new cases are too few for a pass. Of 6 processes that grew the metal, it grew it in 3, but all of those are just old cases with one more dose. In 6 that grew an oxide or a nitride, it grew no metal, but nothing else either. For 7 precursors, its temperatures of decomposition were a mean 219 K from the published ones (42% of the absolute temperature; +162 K with its sign), or 120 K (23%; +40 K) if their carbon can become graphite, against 85 K for guessing their median. Many of the published ones are only upper bounds, and one is disputed. On the old cases, which are no test of the changes, it grew the metal in 19 of the 24 that did (RPBE in 4, and rev-vdW-DF2 in 2 if every adsorbate crowds every other), and wrongly in 3 of the 11 that didn't. It was off by 78 K (16%; +58 K) in 18 lowest reported temperatures of growth, against 47 K for guessing, and by 267 K (50%; +255 K) in 8 of decomposition, or 126 K (24%; +37 K) with graphite, against 86 K. Temperatures outside 50 to 650 °C count as those ends, and without graphite 9 of the 15 precursors didn't decompose below 650 °C. Most of the processes that grew the metal burn the ligands of Ru, Rh or Ir, and none confirms the model's growth from a chloride, or of a silicide or an aluminide.", "Against the tabulated enthalpies of 26 whole reactions of 12 precursors (halides, carbonyls and RuO₄), for each molecule of precursor, the mean absolute error was 1.57 eV (47% of the mean size) in rev-vdW-DF2, 1.59 (47%) in r²SCAN+rVV10, 1.94 (57%) in optB88-vdW and 1.76 (52%) in RPBE. Every one was too far uphill in every method, so the methods' spread doesn't show this error. VASP repeated three of them in all but RPBE, and was a further 0.05 to 0.36 eV uphill (2% to 13% of the error). In rev-vdW-DF2, 93 differences between them of over 0.3 eV (5.1 on average) were 15% off, and 95% had the right sign. So rev-vdW-DF2 missed our pass mark (0.5 eV and 15%). For 3 that burn two precursors' ligands, the mean absolute error was 5.53 eV (8.9% of the mean size) in rev-vdW-DF2, 4.46 (7.1%) in r²SCAN+rVV10, 5.67 (9.1%) in optB88-vdW and 4.88 (7.8%) in RPBE. So rev-vdW-DF2 missed our pass mark (the same).", "Against 15 barriers of small molecules on Ru, Rh, Ir and NiAl, derived from measurements (three are those of functionals that match molecular beams, one of them RPBE), the mean absolute error was 0.41 eV (46% of the mean size) in rev-vdW-DF2, 0.50 (55%) in r²SCAN+rVV10, 0.35 (39%) in optB88-vdW and 0.16 (18%) in RPBE. On average rev-vdW-DF2 put the 7 from the gas 0.56 eV (77%) too low, the 5 splittings on the surface 0.29 eV (31%) too low and the 3 recombinations 0.28 eV (22%) too high. In rev-vdW-DF2, 29 differences between them of over 0.2 eV (0.87 on average) were 58% off, and 86% had the right sign. So rev-vdW-DF2 missed our pass mark (0.2 eV and 25%, with differences under 50% off and 85% right in sign). RPBE met it. Trends between faces are barely tested. No measured case had a halogen, a precursor or a large ligand, or was on Mo or a silicide.", "Against 9 binding energies of H, O and small molecules on Ru, Rh and Ir, derived from measurements, the mean absolute error was 0.33 eV (29% of the mean size) in rev-vdW-DF2, 0.49 (43%) in r²SCAN+rVV10, 0.33 (29%) in optB88-vdW and 0.29 (25%) in RPBE. In rev-vdW-DF2, all of them were too strong. RPBE's error is mostly that of NH₃ and two alkanes, which it binds too weakly or not at all. In rev-vdW-DF2, 7 differences between them of over 0.2 eV (0.61 on average) were 25% off, and 100% had the right sign. So rev-vdW-DF2 missed our pass mark (0.2 eV and 25%, with differences under 50% off and 85% right in sign). Trends between faces are barely tested. No measured case had a halogen, a precursor or a large ligand, or was on Mo or a compound."], "this_network": {"fragments": 68, "steps": {"with a saddle": 103, "with no saddle on their lowest proposed path": 2, "with an estimated top": 6, "dropped, since a fragment of theirs falls apart by itself": 1}, "layers": 16}, "how_steps_are_given": "Each functional's list is the reaction energy and the barrier (electronic, in eV), and log10 of the rate constant per second at 200, 300 and 400 °C. All are for the bare face, and count from reactants that lie apart, so crowding changes them. A rate is the constant times each reactant's coverage, and a landing's is for one site at its dose's pressure. The bonds and the prefactor are rev-vdW-DF2's, and the prefactor goes with the electronic barrier at 300 °C. The lists of fastest steps rank only scissions, chosen transfers and desorption, and not additions or most other reverse steps, which may be faster.", "cycle": {"simulation": "rev-vdW-DF2's at 100 °C", "outcome": "self-limited growth", "its mean cycle's balance for each Rh atom, to two figures, without traces but with side reactions, which an endless supply of gas can make huge": "1.2 [Al(N(CH3)2)3]2(g) + 0.5 [RhCl3]2(g) → 0.94 RhAl(s) + 0.063 Rh(s) + 0.6 Al(N(CH3)2)2Cl(g) + 0.42 Al(N(CH3)2)Cl2(g) + 0.5 AlCl3(g) + 5.7 CH3NCH2(g) + 2.8 H2(g) + 0.077 HCl(g)", "doubt": "For its gases to leave at 100 °C, the model's crowding has to weaken their binding: Al(N(CH3)2)2Cl's by at least 1.1 eV. On a real face they may stay, or react in another way.", "route": "One closed route along that cycle's net flows, for one unit of RhAl. Others run beside it, so its net reaction needn't be the balance. On balance this route takes up no H2.", "net": {"reaction": "[Al(N(CH3)2)3]2(g) + 1/2 [RhCl3]2(g) → RhAl(s) + AlCl3(g) + 6 CH3NCH2(g) + 3 H2(g)", "electronic energy, and free energy at 200, 300 and 400 °C with each gas at 1 bar, in eV": {"rev-vdW-DF2": [3.75, -3.63, -4.93, -6.23], "r²SCAN+rVV10": [4.55, -2.83, -4.13, -5.43], "optB88-vdW": [4.14, -3.24, -4.54, -5.84], "RPBE": [1.24, -6.14, -7.44, -8.74]}, "agreement": "The functionals agree on the sign at 300 °C, where they differ by up to 3.31 eV, or 63% of its mean size.", "by_other_methods": {"about": "Enthalpy at 298 K, partly from measurement. The gases and the solid's free atoms are in each method, in Gaussians, with rev-vdW-DF2's vibrations. The atoms condense by their elements' measured enthalpies of sublimation (CRC Handbook, 2000), and a compound forms from its elements in rev-vdW-DF2. It has no spin–orbit coupling, whose lowering of a heavy atom would put deposition further downhill. No rate or simulation uses it. Against the tabulated enthalpies of 12 reductions of gaseous halides and oxides by H₂, the mean absolute error was 0.46 eV (20% of the mean size) in ωB97M-V, 0.55 (23%) in ωB97M(2) and 0.35 (15%) in CCSD(T). So ωB97M-V missed our pass mark (0.5 eV and 15%). On the 26 reactions by which the slabs' methods were checked, the mean absolute error was 0.72 eV (21% of the mean size) in ωB97M-V, 0.85 (25%) in ωB97M(2) and 0.32 (9.4%) in CCSD(T). On the 3 that burn ligands, the mean absolute error was 1.68 eV (2.7% of the mean size) in ωB97M-V, 1.68 (2.7%) in ωB97M(2) and 0.32 (2.1%) in CCSD(T) (on the 1 that gave a value). No scored case had Rh or Ir.", "enthalpy_at_25_°C_eV": {"ωB97M-V": 2.75, "ωB97M(2)": 2.96}}}, "doses": [{"dose": "RhCl3", "sum": "1/2 [RhCl3]2(g) + AlCl2* → AlCl3* + RhCl2*", "steps": [{"step": "[RhCl3]2(g) → 2 RhCl3*", "times": "1/2", "rev-vdW-DF2": [-7.37, 0.0, 3.6, 3.5, 3.3], "r²SCAN+rVV10": [-7.99, 0.0, 3.6, 3.5, 3.4], "optB88-vdW": [-7.3, 0.0, 3.6, 3.5, 3.3], "RPBE": [-4.77, 0.0, 2.7, 0.6, -0.9]}, {"step": "RhCl3* → RhCl2* + Cl*, with no saddle by assumption", "note": "Many starts of RhCl3* fell apart as they relaxed on the learned potential PET-MAD, so the simulation lets it split and rejoin with no saddle, beside any path that has one. DFT didn't test that.", "reaction_energy_eV": {"rev-vdW-DF2": -0.93, "r²SCAN+rVV10": -0.91, "optB88-vdW": -0.92, "RPBE": -0.97}}, {"step": "AlCl2* + Cl* → AlCl3*", "rev-vdW-DF2": [0.16, 0.16, 10.8, 11.1, 11.3], "r²SCAN+rVV10": [0.18, 0.18, 10.7, 11.2, 11.5], "optB88-vdW": [0.12, 0.14, 10.9, 11.1, 11.3], "RPBE": [0.13, 0.19, 10.4, 10.7, 11.0], "bonds_at_the_saddle": "Al–Cl 2.92 Å", "log10_prefactor": 12.5}]}, {"dose": "Al(N(CH3)2)3", "sum": "[Al(N(CH3)2)3]2(g) + AlCl3* + RhCl2* → Rh(s) + 2 Al(N(CH3)2)Cl* + AlCl3(g) + 4 CH3NCH2(g) + 2 H2(g)", "steps": [{"step": "[Al(N(CH3)2)3]2(g) → 2 Al(N(CH3)2)3*", "rev-vdW-DF2": [-3.49, 0.0, 4.7, 4.6, 4.3], "r²SCAN+rVV10": [-3.69, 0.0, 4.7, 4.6, 4.5], "optB88-vdW": [-3.67, 0.0, 4.7, 4.6, 4.5], "RPBE": [-0.82, 0.0, -0.3, -1.8, -3.7]}, {"step": "Al(N(CH3)2)3* → Al(N(CH3)2)2* + N(CH3)2*", "times": "2", "rev-vdW-DF2": [-0.05, 0.59, 7.1, 8.2, 8.9], "r²SCAN+rVV10": [-0.08, 0.61, 6.8, 8.0, 8.8], "optB88-vdW": [0.08, 0.61, 6.8, 7.9, 8.8], "RPBE": [0.06, 0.45, 8.5, 9.4, 10.0], "bonds_at_the_saddle": "Al–N 3.06 Å", "log10_prefactor": 13.3}, {"step": "AlCl3* → AlCl3(g)", "rev-vdW-DF2": [1.94, 1.94, -3.5, -0.1, 2.3], "r²SCAN+rVV10": [2.15, 2.15, -5.7, -1.9, 0.7], "optB88-vdW": [1.94, 1.94, -3.5, -0.1, 2.2], "RPBE": [0.94, 0.94, 7.1, 8.6, 9.7], "log10_prefactor": 16.9}, {"step": "RhCl2* → RhCl* + Cl*", "rev-vdW-DF2": [0.22, 0.35, 9.3, 10.0, 10.4], "r²SCAN+rVV10": [0.18, 0.36, 9.3, 9.9, 10.4], "optB88-vdW": [0.2, 0.33, 9.6, 10.2, 10.6], "RPBE": [0.19, 0.33, 9.6, 10.2, 10.6], "bonds_at_the_saddle": "Rh–Cl 2.99 Å", "log10_prefactor": 13.1}, {"step": "RhCl* → Rh* + Cl*", "rev-vdW-DF2": [-0.08, 0.11, 11.4, 11.6, 11.8], "r²SCAN+rVV10": [-0.1, 0.11, 11.5, 11.7, 11.8], "optB88-vdW": [-0.09, 0.1, 11.5, 11.7, 11.8], "RPBE": [-0.07, 0.12, 11.4, 11.6, 11.7], "bonds_at_the_saddle": "Rh–Cl 2.81 Å", "log10_prefactor": 12.6}, {"step": "Al(N(CH3)2)2* + Cl* → Al(N(CH3)2)2Cl*", "times": "2", "rev-vdW-DF2": [-0.18, 0.33, 10.0, 10.6, 11.0], "r²SCAN+rVV10": [-0.13, 0.37, 9.6, 10.3, 10.8], "optB88-vdW": [-0.31, 0.3, 10.4, 10.9, 11.3], "RPBE": [-0.23, 0.19, 11.6, 11.9, 12.1], "bonds_at_the_saddle": "Al–Cl 2.71 Å", "log10_prefactor": 13.5}, {"step": "Al(N(CH3)2)2Cl* → Al(N(CH3)2)Cl* + N(CH3)2*", "times": "2", "rev-vdW-DF2": [0.14, 0.69, 6.5, 7.7, 8.6], "r²SCAN+rVV10": [0.07, 0.7, 6.4, 7.6, 8.5], "optB88-vdW": [0.28, 0.73, 6.1, 7.4, 8.3], "RPBE": [0.14, 0.67, 6.7, 7.9, 8.8], "bonds_at_the_saddle": "Al–N 2.95 Å", "log10_prefactor": 13.8}, {"step": "N(CH3)2* → CH3NCH2* + H*", "times": "4", "rev-vdW-DF2": [-0.07, 0.59, 7.7, 8.6, 9.3], "r²SCAN+rVV10": [-0.07, 0.58, 7.8, 8.7, 9.3], "optB88-vdW": [0.02, 0.69, 6.6, 7.7, 8.5], "RPBE": [0.06, 0.69, 6.6, 7.7, 8.5], "bonds_at_the_saddle": "C–H 1.56 Å", "log10_prefactor": 13.8}, {"step": "CH3NCH2* → CH3NCH2(g)", "times": "4", "rev-vdW-DF2": [1.34, 1.34, 4.5, 6.8, 8.4], "r²SCAN+rVV10": [1.48, 1.48, 3.0, 5.6, 7.4], "optB88-vdW": [4.7, 7.0, 8.6], "RPBE": [0.33, 0.33, 13.0, 13.1, 13.1], "log10_prefactor": 18.5}, {"step": "2 H* → H2*", "times": "2", "rev-vdW-DF2": [0.47, 0.48, 7.8, 8.9, 9.7], "r²SCAN+rVV10": [0.49, 0.49, 7.6, 8.8, 9.6], "optB88-vdW": [0.45, 0.48, 8.0, 9.1, 9.9], "RPBE": [0.43, 0.45, 8.3, 9.3, 10.0], "bonds_at_the_saddle": "H–H 1.18 Å", "log10_prefactor": 13.2}, {"step": "H2* → H2(g)", "times": "2", "rev-vdW-DF2": [0.52, 0.52, 9.4, 10.3, 10.9], "r²SCAN+rVV10": [0.71, 0.71, 7.3, 8.5, 9.4], "optB88-vdW": [0.41, 0.41, 10.5, 11.2, 11.6], "RPBE": [0.3, 0.3, 11.7, 12.1, 12.5], "log10_prefactor": 14.8}, {"step": "Rh* → Rh(s)", "reaction_energy_eV": {"rev-vdW-DF2": -1.04, "r²SCAN+rVV10": -1.07, "optB88-vdW": -0.93, "RPBE": -0.76}}]}, {"dose": "H2", "sum": "Rh(s) + 2 Al(N(CH3)2)Cl* → RhAl(s) + AlCl2* + 2 CH3NCH2(g) + H2(g)", "steps": [{"step": "Al(N(CH3)2)Cl* → AlCl* + N(CH3)2*", "times": "2", "rev-vdW-DF2": [0.48, 0.7, 5.4, 6.6, 7.5], "r²SCAN+rVV10": [0.41, 0.65, 6.0, 7.1, 7.9], "optB88-vdW": [0.56, 0.76, 4.7, 6.1, 7.1], "RPBE": [0.56, 0.82, 4.1, 5.6, 6.6], "bonds_at_the_saddle": "Al–N 2.67 Å", "log10_prefactor": 12.8}, {"step": "N(CH3)2* → CH3NCH2* + H*", "times": "2", "values": "as above"}, {"step": "CH3NCH2* → CH3NCH2(g)", "times": "2", "values": "as above"}, {"step": "AlCl* + H* → AlHCl*", "rev-vdW-DF2": [0.15, 0.16, 11.5, 11.9, 12.2], "r²SCAN+rVV10": [0.12, 0.14, 11.8, 12.1, 12.3], "optB88-vdW": [0.13, 0.15, 11.7, 12.0, 12.2], "RPBE": [0.12, 0.14, 11.8, 12.1, 12.3], "bonds_at_the_saddle": "Al–H 2.41 Å", "log10_prefactor": 13.3}, {"step": "AlHCl* + H* → AlH2Cl*", "rev-vdW-DF2": [0.17, 0.18, 11.4, 11.8, 12.0], "r²SCAN+rVV10": [0.15, 0.16, 11.6, 11.9, 12.1], "optB88-vdW": [0.16, 0.18, 11.4, 11.8, 12.0], "RPBE": [0.15, 0.17, 11.5, 11.8, 12.1], "bonds_at_the_saddle": "Al–H 2.37 Å", "log10_prefactor": 13.3}, {"step": "AlH2Cl* → AlH2* + Cl*", "rev-vdW-DF2": [0.57, 0.63, 5.3, 6.5, 7.3], "r²SCAN+rVV10": [0.64, 0.74, 4.2, 5.5, 6.5], "optB88-vdW": [0.54, 0.57, 5.9, 7.0, 7.8], "RPBE": [0.82, 0.85, 2.9, 4.5, 5.6], "bonds_at_the_saddle": "Al–Cl 2.83 Å", "log10_prefactor": 12.0}, {"step": "AlH2* → AlH* + H*", "rev-vdW-DF2": [-0.07, 0.04, 13.0, 13.1, 13.1], "r²SCAN+rVV10": [-0.04, 0.05, 13.0, 13.0, 13.1], "optB88-vdW": [-0.05, 0.05, 13.0, 13.0, 13.1], "RPBE": [-0.04, 0.05, 13.0, 13.0, 13.1], "bonds_at_the_saddle": "Al–H 2.56 Å", "log10_prefactor": 13.4}, {"step": "AlCl* + Cl* → AlCl2*", "rev-vdW-DF2": [0.09, 0.22, 10.5, 10.9, 11.2], "r²SCAN+rVV10": [0.19, 0.27, 9.9, 10.4, 10.8], "optB88-vdW": [0.02, 0.18, 10.9, 11.2, 11.4], "RPBE": [-0.03, 0.18, 10.9, 11.2, 11.5], "bonds_at_the_saddle": "Al–Cl 2.70 Å", "log10_prefactor": 12.8}, {"step": "AlH* → Al* + H*", "rev-vdW-DF2": [-0.04, 0.34, 9.8, 10.4, 10.8], "r²SCAN+rVV10": [-0.04, 0.37, 9.5, 10.2, 10.6], "optB88-vdW": [0.04, 0.42, 8.9, 9.7, 10.2], "RPBE": [0.12, 0.48, 8.3, 9.2, 9.8], "bonds_at_the_saddle": "Al–H 2.19 Å", "log10_prefactor": 13.4}, {"step": "Rh(s) + Al* → RhAl(s)", "reaction_energy_eV": {"rev-vdW-DF2": -1.54, "r²SCAN+rVV10": -1.76, "optB88-vdW": -1.51, "RPBE": -1.76}}, {"step": "2 H* → H2*", "values": "as above"}, {"step": "H2* → H2(g)", "values": "as above"}]}]}, "competing_reactions": {"fastest_steps_of_each_reactant_and_ligand": {"RhCl3*": [{"step": "RhCl3* + Al* → RhCl2* + AlCl*", "note": "Its lowest proposed path had no saddle. Any further barrier is the height of a pose on that path over the lowest one.", "rev-vdW-DF2": [-1.7, 0.0, 13.0, 13.1, 13.1], "r²SCAN+rVV10": [-1.72, 0.0, 13.0, 13.1, 13.1], "optB88-vdW": [-1.74, 0.0, 13.0, 13.1, 13.1], "RPBE": [-2.14, 0.0, 13.0, 13.1, 13.1], "log10_prefactor": 13.1}, {"step": "RhCl3* → RhCl2* + Cl*", "rev-vdW-DF2": [-0.93, 0.08, 11.8, 11.9, 12.0], "r²SCAN+rVV10": [-0.91, 0.24, 10.1, 10.5, 10.8], "optB88-vdW": [-0.92, 0.06, 12.0, 12.1, 12.2], "RPBE": [-0.97, 0.05, 12.1, 12.2, 12.2], "bonds_at_the_saddle": "Rh–Cl 3.06 Å", "log10_prefactor": 12.6}, {"step": "Al(N(CH3)2)2* + RhCl3* → Al(N(CH3)2)2Cl* + RhCl2*", "note": "Its top isn't a converged saddle, but is held where a learned potential's was.", "rev-vdW-DF2": [-1.11, 10.5, 11.0, 11.3], "r²SCAN+rVV10": [-1.04, 0.35, 9.5, 10.2, 10.6], "optB88-vdW": [-1.23, 0.21, 11.0, 11.4, 11.7], "RPBE": [-1.2, 0.17, 11.4, 11.7, 11.9], "log10_prefactor": 13.2}, {"step": "RhCl3* → RhCl3(g)", "rev-vdW-DF2": [4.64, 4.64, -30.7, -22.3, -16.4], "r²SCAN+rVV10": [4.97, 4.97, -34.2, -25.2, -18.9], "optB88-vdW": [4.6, 4.6, -30.3, -21.9, -16.1], "RPBE": [3.01, 3.01, -13.3, -7.9, -4.2], "log10_prefactor": 18.5}], "Al(N(CH3)2)3*": [{"step": "Al(N(CH3)2)3* + RhCl3* → Al(N(CH3)2)3Cl* + RhCl2*", "note": "Its top isn't a converged saddle, but is held where a learned potential's was.", "rev-vdW-DF2": [-0.71, 0.35, 7.7, 8.3, 8.8], "r²SCAN+rVV10": [-0.79, 0.35, 7.7, 8.4, 8.9], "optB88-vdW": [-0.71, 0.42, 6.9, 7.7, 8.3], "RPBE": [-0.34, 0.58, 5.2, 6.4, 7.1], "log10_prefactor": 11.5}, {"step": "Al(N(CH3)2)3* → Al(N(CH3)2)2* + N(CH3)2*", "values": "as above"}, {"step": "Al(N(CH3)2)3* → Al(N(CH3)2)3(g)", "rev-vdW-DF2": [2.69, 2.69, -9.0, -4.1, -0.7], "r²SCAN+rVV10": [2.9, 2.9, -11.2, -6.0, -2.3], "optB88-vdW": [2.85, 2.85, -10.7, -5.5, -1.9], "RPBE": [0.83, 0.83, 10.8, 12.2, 13.1], "log10_prefactor": 19.5}], "H2*": [{"step": "H2* → 2 H*", "rev-vdW-DF2": [-0.47, 0.01, 13.0, 13.1, 13.1], "r²SCAN+rVV10": [-0.49, 0.0, 13.0, 13.1, 13.1], "optB88-vdW": [-0.45, 0.03, 13.0, 13.1, 13.1], "RPBE": [-0.43, 0.02, 13.0, 13.1, 13.1], "bonds_at_the_saddle": "H–H 1.18 Å", "log10_prefactor": 13.2}, {"step": "H2* → H2(g)", "values": "as above"}, {"step": "H2* + Cl* → HCl* + H*", "rev-vdW-DF2": [1.04, -0.2, 2.1, 3.8], "r²SCAN+rVV10": [1.28, 1.51, -2.3, 0.4, 2.3], "optB88-vdW": [1.0, 1.3, 0.0, 2.3, 3.9], "RPBE": [0.75, 1.22, 0.8, 3.0, 4.5], "bonds_at_the_saddle": "H–H 1.25 Å, H–Cl 1.46 Å", "log10_prefactor": 13.7}], "N(CH3)2*": [{"step": "N(CH3)2* → CH3NCH2* + H*", "values": "as above"}]}, "the_precursor_alone": {"about": "One dose and purge of the precursor on the clean face at 400 °C, in rev-vdW-DF2's simulation.", "gases_given_off_less_taken_up_per_nm2": {"Cl2(g)": 7500, "[RhCl3]2(g)": -2000, "RhCl3(g)": -1000, "AlCl3(g)": 7.5, "Cl(g)": 0.049}, "left_on_each_nm2": {"Cl*": 7.9, "Rh*": 0.53}, "doubt": "For its gases to leave at 400 °C, the model's crowding has to weaken their binding: Cl2's by at least 2.0 eV. On a real face they may stay, or react in another way.", "one_of_its_routes": "[RhCl3]2(g) → 2 Rh(s) + 3 Cl2(g)", "steps": [{"step": "[RhCl3]2(g) → 2 RhCl3*", "values": "as above"}, {"step": "RhCl3* → RhCl2* + Cl*, with no saddle by assumption", "times": "2", "values": "as above"}, {"step": "RhCl2* → RhCl* + Cl*", "times": "2", "values": "as above"}, {"step": "RhCl* → Rh* + Cl*", "times": "2", "values": "as above"}, {"step": "2 Cl* → Cl2(g)", "times": "3", "note": "No minimum was found for Cl2*, whose pieces stand for it.", "rev-vdW-DF2": [4.26, 4.26, -29.3, -21.6, -16.1], "r²SCAN+rVV10": [4.77, 4.77, -34.7, -26.0, -19.9], "optB88-vdW": [4.27, 4.27, -29.4, -21.6, -16.2], "RPBE": [3.41, 3.41, -20.3, -14.1, -9.8], "log10_prefactor": 15.9}, {"step": "Rh* → Rh(s)", "times": "2", "values": "as above"}]}, "by_thermodynamics": {"about": "Each reactant's most favourable overall reaction by itself or with the film, whatever its rate, among the calculated solids and this network's gases, by rev-vdW-DF2's free energy at 300 °C.", "RhCl3": {"reaction": "2 RhAl(s) + [RhCl3]2(g) → 2 AlCl3(s) + 4 Rh(s)", "electronic energy, and free energy at 200, 300 and 400 °C with each gas at 1 bar, in eV": {"rev-vdW-DF2": [-7.65, -6.23, -5.95, -5.68], "r²SCAN+rVV10": [-7.71, -6.3, -6.02, -5.75], "optB88-vdW": [-8.08, -6.66, -6.38, -6.11], "RPBE": [-4.9, -3.49, -3.21, -2.94]}, "agreement": "The functionals agree on the sign at 300 °C, where they differ by up to 3.17 eV, or 59% of its mean size."}, "Al(N(CH3)2)3": {"reaction": "4 RhAl(s) + [Al(N(CH3)2)3]2(g) → 6 AlN(s) + 4 Rh(s) + 3 C(s) + 9 CH4(g)", "electronic energy, and free energy at 200, 300 and 400 °C with each gas at 1 bar, in eV": {"rev-vdW-DF2": [-10.12, -15.53, -16.48, -17.41], "r²SCAN+rVV10": [-10.77, -16.17, -17.12, -18.06], "optB88-vdW": [-11.02, -16.42, -17.38, -18.31], "RPBE": [-9.38, -14.78, -15.74, -16.67]}, "agreement": "The functionals agree on the sign at 300 °C, where they differ by up to 1.64 eV, or 10% of its mean size."}, "H2": "none"}, "decomposition_in_the_gas": {"method": "Single points in Gaussian bases in our DFT code, on PBE0-D3(BJ) structures, for the single steps that a search with the learned potential OrbMol-v2 found likeliest. Saddles have transition-state theory's rates, and bonds that break without one a ceiling, from rejoining at every collision. The rates are for 10 Pa of the vapour in 100 Pa of N2, and are forward ones alone, so less is lost where the products rejoin. Surfaces, chains and routes of several steps aren't counted, and can be far faster. Against 5 measured rates of silanes' and aluminium alkyls' eliminations at high pressure, the rates were off by a mean factor of 18.1 in ωB97M-V, 19.8 in PBE0-D3(BJ) and 86.0 in r²SCAN-D4. As free-energy barriers, in ωB97M-V, 8 differences between them of over 0.2 eV (0.68 on average) were 29% off, and 100% had the right sign. So ωB97M-V missed our pass mark (tenfold, with differences under 50% off and 85% right in sign). No transition metal's rate was checked, nor the slowing at low pressure. These rates aren't in the simulation.", "RhCl3": {"fastest_at_400_°C": "RhCl3 → RhCl2 + Cl", "doubts": ["These are the rates of the route through single RhCl3 alone, and neither the vapour's rate nor a ceiling on it: at 300 °C it's mostly oligomers, which may decompose far faster by themselves.", "Some of these results are doubtful; see the notes after them."], "log10 of the calculated channels' forward rate per second at 200, 300 and 400 °C": {"ωB97M-V": [-12.2, -7.0, -3.5], "PBE0-D3(BJ)": [-12.3, -7.2, -3.6], "r²SCAN-D4": [-15.4, -9.7, -5.8], "ωB97M(2)": [-15.4, -9.7, -5.7], "CCSD(T)": [-13.5, -8.1, -4.4]}, "notes_on_the_results": {"doubts": ["The splitting of Rh2Cl6 isn't counted as decomposition. In ωB97M-V, under 0.1% of the formula units in 10 Pa are single RhCl3 at 100 °C, and 17.1% at 400 °C. The total lacks their reactions with each other, and the oligomers' own channels.", "The fastest channel, RhCl3 → RhCl2 + Cl, needs a change of spin, so its real rate may be lower by many powers of ten."]}}, "Al(N(CH3)2)3": {"fastest_at_400_°C": "Al(N(CH3)2)3 → AlH(N(CH3)2)2 + CH3NCH2", "doubts": ["These are the rates of the route through single Al(N(CH3)2)3 alone, and neither the vapour's rate nor a ceiling on it: at 300 °C it's mostly oligomers, which may decompose far faster by themselves.", "Some of these results are doubtful; see the notes after them."], "log10 of the calculated channels' forward rate per second at 200, 300 and 400 °C": {"ωB97M-V": [-10.5, -5.0, -1.2], "PBE0-D3(BJ)": [-9.6, -4.3, -0.5], "r²SCAN-D4": [-8.3, -3.2, 0.4], "ωB97M(2)": [-10.5, -5.0, -1.2], "CCSD(T)": [-10.8, -5.3, -1.4]}, "notes_on_the_results": {"doubts": ["The splitting of Al2(N(CH3)2)6 isn't counted as decomposition. In ωB97M-V, under 0.1% of the formula units in 10 Pa are single Al(N(CH3)2)3 at 100 °C, and 16.8% at 400 °C. The total lacks their reactions with each other, and the oligomers' own channels."]}}, "H2": {"fastest_at_400_°C": "H2 → 2 H", "log10 of a ceiling on the calculated channels' forward rate per second at 200, 300 and 400 °C": {"ωB97M-V": [-39.8, -31.6, -25.8], "PBE0-D3(BJ)": [-38.0, -30.1, -24.5], "r²SCAN-D4": [-39.4, -31.3, -25.6], "ωB97M(2)": [-39.8, -31.6, -25.8], "CCSD(T)": [-40.2, -31.9, -26.1]}}}}, "simulated_growth": {"about": "Simulated every 25 °C. Growth is the metal's atoms a nm² in the last cycle, and counts from 0.15. It's unlimited, as in chemical vapour deposition, if it's over 30 or if a dose of the precursor by itself still deposits over a quarter as much after 200 to 1,900 s of it, on the shared steps, which lack any traps or routes that this cycle's add. That deposit may then still be changing, by tenfold or more. What one reactant deposits otherwise is named at about that share, and etching is a net loss of the metal. Such rates assume an endless supply of gas. Self-limited growth needn't be saturated, since the cycle may clear the residues that stop a reactant by itself. A window is where growth is self-limited, the metal's share of the deposit is within 9 at.% of the film's, the precursor doesn't go on depositing with its residues, and no foreign solid is named. One is named only if it's favoured at the end of every dose (in unlimited growth, of the precursor's), among the elements and the incomplete set of compounds, nearly all binary, that were calculated. The face also has to hold over one atom a nm² of each of its foreign elements, even if only in whole ligands, so a solid may be favoured within a window too. Of several, the one that gains most for each of its atoms is named, though another may be more stable. Where the cycles swing, and no solid passes that test in all of them, one that passes it in over half of them is named. All four functionals put every checked deposition from a halide, a carbonyl or RuO4 too far uphill, by about half of its enthalpy's mean size, so a lack of growth, or etching, may be false even where they agree.", "doubt": "Any metal from the precursor by itself grows at this compound face's rates, though it would soon cover the face, so such growth may be false. In rev-vdW-DF2, if it is as volatile as RhI3, RhCl3's dose is over 10,000 times its vapour pressure at 50 to 575 °C, so it would probably just condense there. The model doesn't let it, so any growth there may be false. At 75 °C in rev-vdW-DF2; 100 to 125 °C in r²SCAN+rVV10; 100 °C in optB88-vdW the cycles don't settle, but swing, and their mean is given. Such swings need the model's uniform layer, and may not be real. Near or below the simulated amounts of Cl*, DFT's layers rebuild the face or react, so their saturation is unsure, and a real face may go on reacting. Whether rev-vdW-DF2 has a window rests on which adsorbates are assumed to crowd each other.", "rev-vdW-DF2": {"outcomes": {"50 to 75 °C": "no growth of RhAl", "125 °C": "self-limited growth, with solid AlN favoured", "150 to 200 °C": "self-limited growth, with solid C favoured", "225 °C": "unlimited growth, with solid C favoured", "250 to 650 °C": "unlimited growth"}, "°C": [100, 150, 200, 250, 300, 350, 400], "Rh in a cycle": [1.1, 1.2, 6.4, 24, 160, 1000, 5000], "Al in a cycle": [1.1, 1.2, 6.4, 24, 160, 1100, 5100], "Rh from the precursor alone": [0.021, 0.079, 0.93, 15, 150, 1000, 5000], "atoms from Al(N(CH3)2)3 alone, in one dose after a long exposure of the clean face": [0, 0, 0, 0.0083, 0.05, 0.55, 3.9], "where_the_layer_swings_from_cycle_to_cycle_so_that_the_last_ones'_mean_is_given": "75 to 100 °C", "at_75_°C_where_the_cycles_give_no_growth": {"left_on_each_nm2": {"RhCl2*": 2.4, "CH3NC*": 1.6, "Al(N(CH3)2)3*": 0.66, "Al(N(CH3)2)Cl*": 0.53}}}, "r²SCAN+rVV10": {"outcomes": {"50 °C": "no growth of RhAl, with solid AlCl3 favoured", "75 °C": "no growth of RhAl", "100 to 125 °C": "self-limited growth, off the film's composition", "150 to 200 °C": "self-limited growth, with solid AlN favoured", "225 °C": "self-limited growth, with solid C favoured", "250 °C": "self-limited growth, with solid AlN favoured", "275 °C": "self-limited growth, with solid C favoured", "300 to 650 °C": "unlimited growth"}, "°C": [100, 150, 200, 250, 300, 350, 400], "Rh in a cycle": [0.54, 1.2, 2.0, 6.5, 14, 52, 280], "Al in a cycle": [0.067, 1.2, 2.0, 6.5, 14, 55, 290], "Rh from the precursor alone": [0, 0.029, 0.019, 0.38, 4.6, 42, 260], "atoms from Al(N(CH3)2)3 alone, in one dose after a long exposure of the clean face": [0, 0, 0, 0, 0, 0.032, 0.31], "where_the_layer_swings_from_cycle_to_cycle_so_that_the_last_ones'_mean_is_given": "100 to 125 °C", "at_75_°C_where_the_cycles_give_no_growth": {"left_on_each_nm2": {"H*": 4.7, "RhCl2*": 3.1, "Al(N(CH3)2)Cl2*": 0.83, "Al(N(CH3)2)Cl*": 0.64}, "most_limiting_step": "The face is still slowly filling with Cl, of which the doses remove less than they bring."}}, "optB88-vdW": {"outcomes": {"50 to 75 °C": "no growth of RhAl", "100 °C": "self-limited growth, off the film's composition", "125 to 150 °C": "self-limited growth, with solid AlN favoured", "175 to 225 °C": "self-limited growth, with solid C favoured", "250 to 275 °C": "unlimited growth", "300 °C": "unlimited growth; a dose converts or removes nearly all of the main solid within reach, so the amounts may depend on that assumed depth", "325 to 650 °C": "unlimited growth"}, "°C": [100, 150, 200, 250, 300, 350, 400], "Rh in a cycle": [0.79, 1.5, 5.1, 17, 110, 660, 3200], "Al in a cycle": [0.35, 1.5, 5.1, 18, 110, 670, 3200], "Rh from the precursor alone": [0, 0.02, 0.48, 8.3, 89, 640, 3200], "atoms from Al(N(CH3)2)3 alone, in one dose after a long exposure of the clean face": [0, 0, 0, 0.024, 0.0091, 0.23, 1.6], "where_the_layer_swings_from_cycle_to_cycle_so_that_the_last_ones'_mean_is_given": "100 °C", "at_75_°C_where_the_cycles_give_no_growth": {"left_on_each_nm2": {"CH3NC*": 2.7, "RhCl2*": 1.8, "Al(N(CH3)2)3*": 0.68, "Al(N(CH3)2)Cl*": 0.47}, "most_limiting_step": "CH3NC* + H* → CH3NCH*, in the dose and purge of H2. Its barrier on the bare face is 1.07 eV. Made ten times faster both ways, it raises the growth a few cycles later from 0.013 to 0.57, the most of 3 tried that pile up no residue. Over the last 20 of 200 more cycles the mean growth is 0.83 with that haste, and 0.013 without."}}, "RPBE": {"outcomes": {"50 °C": "no growth of RhAl, with solid AlCl3 favoured", "75 to 100 °C": "self-limited growth, off the film's composition", "125 to 650 °C": "unlimited growth, off the film's composition"}, "°C": [100, 150, 200, 250, 300, 350, 400], "Rh in a cycle": [0.72, 3.1, 35, 250, 1300, 4900, 14000], "Al in a cycle": [0, 0, 0, 0, 0, 12, 35], "Rh from the precursor alone": [0.064, 2.1, 33, 250, 1300, 4900, 14000], "at_50_°C_where_the_cycles_give_no_growth": {"left_on_each_nm2": {"Cl*": 7.7, "Rh*": 0.11}, "most_limiting_step": "Cl* + H* → HCl*, in the dose and purge of H2. Its barrier on the bare face is 1.42 eV. Made ten times faster both ways, it raises the growth a few cycles later from 0.055 to 0.4, the most of 8 tried that pile up no residue. Over the last 20 of 200 more cycles the mean growth is 0.4 with that haste, and 0.055 without."}}, "rev-vdW-DF2, if every adsorbate crowds every other": {"50 °C": "no growth of RhAl, with solid AlCl3 favoured", "75 to 100 °C": "no growth of RhAl", "125 °C": "no growth of RhAl, with solid AlN favoured", "150 °C": "no growth of RhAl", "175 to 200 °C": "unlimited growth", "225 to 300 °C": "unlimited growth, off the film's composition", "325 to 650 °C": "unlimited growth"}, "rev-vdW-DF2, if a metal atom can join or leave the film with one halogen, as at a kink": {"50 to 75 °C": "no growth of RhAl", "125 °C": "self-limited growth, with solid AlN favoured", "150 to 175 °C": "self-limited growth, with solid C favoured", "200 to 225 °C": "unlimited growth, with solid C favoured", "250 to 650 °C": "unlimited growth"}}, "one_simulated_cycle": {"about": "The mean of the last 34 of the 100 cycles, which swing, of rev-vdW-DF2's simulation at 100 °C, on each nm². Only the largest amounts are given.", "doses": [{"dose": "RhCl3", "gases_given_off_less_taken_up": {"[RhCl3]2(g)": -0.57, "HCl(g)": 0.089, "H2(g)": 0.013, "RhCl3(g)": -0.0064}, "left_after_its_purge": {"CH3NC*": 3.9, "RhCl2*": 0.88, "Al(N(CH3)2)Cl2*": 0.72, "AlCl3*": 0.61, "Cl*": 0.27, "Al(N(CH3)2)Cl*": 0.23}, "change_in_solids": {"Rh(s)": 0.28}}, {"dose": "Al(N(CH3)2)3", "gases_given_off_less_taken_up": {"CH3NCH2(g)": 3.9, "H2(g)": 2.1, "[Al(N(CH3)2)3]2(g)": -1.4, "Al(N(CH3)2)2Cl(g)": 0.69, "AlCl3(g)": 0.57, "Al(N(CH3)2)Cl2(g)": 0.48}, "left_after_its_purge": {"CH3NC*": 4.0, "Al(N(CH3)2)*": 1.2, "Al(N(CH3)2)Cl*": 0.86, "RhCl2*": 0.57, "Al(N(CH3)2)3*": 0.55, "Al(N(CH3)2)Cl2*": 0.1}, "change_in_solids": {"Rh(s)": 0.28, "RhAl(s)": 0.022}}, {"dose": "H2", "gases_given_off_less_taken_up": {"CH3NCH2(g)": 2.6, "H2(g)": 1.2, "[Al(N(CH3)2)3]2(g)": 0.036, "HN(CH3)2(g)": 0.017}, "left_after_its_purge": {"CH3NC*": 3.9, "Al(N(CH3)2)Cl*": 0.85, "AlCl2*": 0.41, "Al(N(CH3)2)2*": 0.15, "H*": 0.13, "AlCl*": 0.11}, "change_in_solids": {"RhAl(s)": 1.1, "Rh(s)": -0.49}}]}, "simulated_window_up_to_400_°C": {"rev-vdW-DF2": "100 °C", "r²SCAN+rVV10": "none", "optB88-vdW": "none", "RPBE": "none", "agreement": "The functionals disagree on whether there is one.", "rev-vdW-DF2, if every adsorbate crowds every other": "none", "rev-vdW-DF2, if a metal atom can join or leave the film with one halogen, as at a kink": "100 °C", "solids_within_a_cycle": "At 100 °C, in most or all of the last cycles, rev-vdW-DF2 favours solid C after RhCl3, by 2.10 eV an atom; and C after Al(N(CH3)2)3, by 1.46 eV an atom. The model keeps such atoms on top, for another dose to remove, so a real film may be less pure, or that solid.", "self-limited growth, without the window's other conditions": {"rev-vdW-DF2": "100 to 200 °C", "r²SCAN+rVV10": "100 to 275 °C", "optB88-vdW": "100 to 225 °C", "RPBE": "75 to 100 °C"}}}